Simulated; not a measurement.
{"formula": "CsGd2Cu3S5", "space_group": "Cmcm", "property": "Bader charges", "method": {"name": "r²SCAN, with Bader's analysis of the density", "program": "our DFT code", "known_error": "In our tests on over 100 crystals, our DFT code's and VASP's mean charges of an element differed by 0.01 e in the median, and by about 0.3 e at most, in perchlorates, where our DFT code's match a calculation with all the electrons."}, "notes": ["Sites are numbered by element in the order of the structure's list, and are given only where an element's atoms differ by 0.05 e or more.", "A Bader charge is not an oxidation state: in a salt it's usually smaller, and in an alloy it also counts how the atoms share the space.", "Our own script averages the atoms' charges, and gives any maximum of the density on a bond between two like atoms of a non-metal or metalloid to those atoms.", "The remaining notes are on the crystal's structure and ground state.", "The gap in r²SCAN is typically 20 to 30% too narrow, by our tests.", "r²SCAN can choose the wrong magnetic order, or give one to a crystal that really has none."], "structure": {"cell": {"a": 3.98, "b": 14.059, "c": 17.032}, "sites": [["Cs", "4c", 0, 0.0627, 0.25], ["Gd", "8f", 0, 0.1924, 0.5913], ["Cu", "4c", 0, 0.34, 0.25], ["Cu", "8f", 0, 0.4167, 0.5352], ["S", "4c", 0, 0.7713, 0.25], ["S", "8f", 0, 0.1667, 0.0678], ["S", "8f", 0, 0.4391, 0.1065]], "relaxed_in": "r²SCAN", "starting_structure": "a calculated one from the Open Quantum Materials Database"}, "values": {"mean_charges_e": {"Cs": 0.8, "Gd": 1.88, "Cu": 0.45, "S": -1.18}, "charges_of_unlike_sites_e": {"Cu1": 0.4, "Cu2": 0.48, "S1": -1.13, "S2": -1.22, "S3": -1.17}, "mean_basin_volumes_Å3": {"Cs": 33.1, "Gd": 16.1, "Cu": 14.3, "S": 26.0}}, "ground_state": {"method": "r²SCAN", "program": "our DFT code", "energy_above_hull_meV_per_atom": 6, "magnetic_order": "antiferromagnetic"}, "run_times": {"this_property": ["Our DFT code, r²SCAN single point with Bader charges (44 atoms, 48 k-points, spin-polarised): 4.5 min on 16 vCPUs (Intel Xeon)."]}}